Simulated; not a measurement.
{"formula": "MgCl2·12H2O", "space_group": "P2_1/c", "property": "effective masses", "method": {"name": "r²SCAN+rVV10 without spin–orbit coupling or phonons, as the bare bands' conductivity masses, averaged over each edge's carriers at 300 K", "program": "The DFT code and BoltzTraP2 26.3.1"}, "notes": ["A carrier's mass is the harmonic mean over directions.", "The distance to the next band is the least at one k-point, among the states within 0.1 eV of the edge.", "A density-of-states mass gives the effective density of states at 300 K, and can lie under the conductivity mass where a band isn't parabolic.", "Values are capped at 50 mₑ. A heavier mass is only rough, and the interpolation's noise can make it far too light.", "Coordinates of k are in the reciprocal axes of the conventional cell.", "The remaining notes are on the crystal's structure and ground state.", "In a crystal of molecules, the gap in r²SCAN+rVV10 was typically 35 to 45% narrower than by G₀W₀ in our tests."], "caution": "Some of these results are doubtful; see the notes after them.", "structure": {"cell": {"a": 7.312, "b": 14.123, "c": 8.702, "beta": 117.63}, "sites": [["Mg", "2a", 0, 0, 0], ["O", "4e", 0.0247, 0.1269, 0.1266], ["O", "4e", 0.1428, 0.1504, 0.469], ["O", "4e", 0.1961, 0.0563, 0.9162], ["O", "4e", 0.2481, 0.5519, 0.7166], ["O", "4e", 0.3504, 0.0112, 0.6917], ["O", "4e", 0.4251, 0.2109, 0.0867], ["H", "4e", 0.0194, 0.1668, 0.4794], ["H", "4e", 0.0726, 0.1337, 0.2519], ["H", "4e", 0.0786, 0.6757, 0.4288], ["H", "4e", 0.2382, 0.2046, 0.5163], ["H", "4e", 0.2442, 0.5946, 0.8023], ["H", "4e", 0.252, 0.0307, 0.8423], ["H", "4e", 0.2824, 0.1104, 0.978], ["H", "4e", 0.2668, 0.0577, 0.6012], ["H", "4e", 0.3221, 0.5503, 0.1347], ["H", "4e", 0.3935, 0.5387, 0.749], ["H", "4e", 0.4741, 0.7346, 0.4483], ["H", "4e", 0.5035, 0.2043, 0.2126], ["Cl", "4e", 0.2702, 0.6916, 0.0167]], "relaxed_in": "r²SCAN+rVV10", "starting_structure": "a measured one from the Crystallography Open Database"}, "values": {"electron_mass_mₑ": 0.54, "electron_masses_by_direction_mₑ": {"at 2° from a": 0.53, "along b": 0.54, "at 2° from the normal to the ab plane": 0.55}, "electron_density_of_states_mass_mₑ": 0.54, "effective_density_of_conduction_states_at_300_K_per_cm3": 9.9e+18, "conduction_bottom_at": "Γ", "distance_to_the_next_conduction_band_eV": 0.59, "hole_mass_mₑ": 37, "hole_masses_by_direction_mₑ": {"at 14° from the normal to the ab plane": 29, "along b": 29, "at 14° from a": "over 50"}, "hole_density_of_states_mass_mₑ": 17, "effective_density_of_valence_states_at_300_K_per_cm3": 1.7e+21, "valence_top_at": "zone-boundary point k = (0.5, 0, 0)", "distance_to_the_next_valence_band_eV": 0.0}, "ground_state": {"method": "r²SCAN+rVV10", "program": "dft", "energy_above_hull_meV_per_atom": 5, "magnetic_order": "none"}, "notes_on_the_results": {"notes": ["Holes, whose edge lies at the zone-boundary point k = (0.5, 0, 0): 28.9 mₑ at 14° from the normal to the ab plane, 29.2 along b and 77 at 14° from a, with a harmonic mean of 36.6. Their density-of-states mass, with all bands and valleys, is 16.9 mₑ. At the edge's own wavevector, the next band lies 0.04 eV lower. Among the states within 0.1 eV of the edge, that vertical distance falls to zero."], "on_the_method": {"known_error": "We have no test on crystals of molecules or on bands as narrow as its holes', whose masses depend strongly on the functional, and whose real carriers often hop as small polarons."}}, "run_times": {"this_property": ["r²SCAN+rVV10 single point with band energies, 6 runs (78 atoms, 12 k-points): from 11 s (bands at 32 k-points) to 51 s (bands at 320 k-points) on 16 vCPUs, summing to 3.9 min.", "BoltzTraP2, band interpolation and Boltzmann transport (78 atoms, 22 bands, 483 irreducible k-points): 19 s on 4 vCPUs (Intel Xeon).", "Together these used 63 vCPU-minutes."]}}